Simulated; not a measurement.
{"formula": "Y8Ge3Te4Se", "space_group": "R-3m", "property": "plasma frequency and Fermi velocity", "method": {"name": "r²SCAN+rVV10", "program": "The DFT code and BoltzTraP2 26.3.1", "known_error": "In our tests on 28 metals, its plasma frequencies missed the measured ones by 13% in the median and were mostly too high, most of all in the magnets Fe and FeSn, at 1.7 and 2.6 times the measured."}, "notes": ["BoltzTraP2 interpolated the bands from 146 irreducible k-points. The sums over the Fermi surface are at 300 K, without spin–orbit coupling. The plasma frequency is Drude's, unscreened. All electrons are taken to have one mean free path λ, which isn't calculated. Correlations that make electrons heavier are left out."], "values": {"plasma_frequency_eV": 3.35, "rms_fermi_velocity_1e5_m_per_s": 6.76, "resistivity_times_mean_free_path_1e-16_ohm_m2": 30.1, "lowest_plasma_frequency_eV": 3.09, "highest_plasma_frequency_eV": 3.48, "resistivity_times_mean_free_path_along_best_axis_1e-16_ohm_m2": 28.7, "resistivity_times_mean_free_path_along_worst_axis_1e-16_ohm_m2": 33.5}, "structure": {"cell": {"a": 8.429, "c": 21.133}, "sites": [["Y", "6c", 0, 0, 0.2401], ["Y", "18h", 0.1625, 0.8375, 0.0932], ["Ge", "9d", 0.5, 0, 0.5], ["Te", "3a", 0, 0, 0], ["Te", "9e", 0.5, 0, 0], ["Se", "3b", 0, 0, 0.5]], "relaxed_in": "r²SCAN+rVV10", "starting_structure": "a calculated one from the Alexandria database"}, "ground_state": {"method": "r²SCAN+rVV10", "program": "dft", "energy_above_hull_meV_per_atom": 0, "magnetic_order": "none"}, "notes_on_the_results": {"notes": ["The plasma frequency is 3.48 eV in the ab plane and 3.09 along c, with a root mean square of 3.35. On their own k-mesh, these sums have 0.25 states per eV and atom at the Fermi level.", "The resistivity times λ is 28.7 × 10⁻¹⁶ Ω m² in the ab plane and 33.5 along c, with a harmonic mean of 30.1."]}, "run_times": {"this_property": ["r²SCAN+rVV10 single point with band energies, 5 runs (16 atoms, 5×5×5 k-mesh): from 14 s (bands at 32 k-points) to 44 s (bands at 320 k-points) on 16 vCPUs, summing to 2.2 min.", "BoltzTraP2, band interpolation and Boltzmann transport, 3 runs (16 atoms, 4 bands): from 2 s (146 irreducible k-points) to 3 s (65 irreducible k-points) on 4 vCPUs (Intel Xeon), summing to 8 s.", "Together these used 36 vCPU-minutes."]}}